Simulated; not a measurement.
{"formula": "Y3BiSb2", "space_group": "Immm", "property": "plasma frequency and Fermi velocity", "method": {"name": "r²SCAN+rVV10", "program": "The DFT code and BoltzTraP2 26.3.1", "known_error": "In our tests on 28 metals, its plasma frequencies missed the measured ones by 13% in the median and were mostly too high, most of all in the magnets Fe and FeSn, at 1.7 and 2.6 times the measured."}, "notes": ["BoltzTraP2 interpolated the bands from 192 irreducible k-points. The sums over the Fermi surface are at 300 K, without spin–orbit coupling. The plasma frequency is Drude's, unscreened. All electrons are taken to have one mean free path λ, which isn't calculated. Correlations that make electrons heavier are left out."], "values": {"plasma_frequency_eV": 2.22, "rms_fermi_velocity_1e5_m_per_s": 7.09, "resistivity_times_mean_free_path_1e-16_ohm_m2": 72.2, "lowest_plasma_frequency_eV": 2.21, "highest_plasma_frequency_eV": 2.23, "resistivity_times_mean_free_path_along_best_axis_1e-16_ohm_m2": 71.0, "resistivity_times_mean_free_path_along_worst_axis_1e-16_ohm_m2": 74.0}, "structure": {"cell": {"a": 4.396, "b": 6.221, "c": 13.197}, "sites": [["Y", "2a", 0, 0, 0], ["Y", "4i", 0, 0, 0.3301], ["Bi", "2d", 0.5, 0, 0.5], ["Sb", "4j", 0.5, 0, 0.1657]], "relaxed_in": "r²SCAN+rVV10", "starting_structure": "a calculated one from the Alexandria database"}, "ground_state": {"method": "r²SCAN+rVV10", "program": "dft", "energy_above_hull_meV_per_atom": 1, "magnetic_order": "none"}, "notes_on_the_results": {"notes": ["The plasma frequency is 2.23 eV along b, 2.23 along a and 2.21 along c, with a root mean square of 2.22. On their own k-mesh, these sums have 0.11 states per eV and atom at the Fermi level.", "The resistivity times λ is 71.0 × 10⁻¹⁶ Ω m² along b, 71.7 along a and 74.0 along c, with a harmonic mean of 72.2."]}, "run_times": {"this_property": ["r²SCAN+rVV10 single point with band energies (6 atoms, 243 k-points, bands at 77 k-points): 9 s on 4 vCPUs (AMD EPYC).", "r²SCAN+rVV10 single point with band energies, 2 runs (6 atoms, 243 k-points): 9 s (bands at 192 k-points) and 15 s (bands at 320 k-points) on 16 vCPUs (Intel Xeon).", "BoltzTraP2, band interpolation and Boltzmann transport, 2 runs (6 atoms, 5 bands): 5 s (77 irreducible k-points) and 5 s (192 irreducible k-points) on 4 vCPUs (AMD EPYC).", "Together these used 7.7 vCPU-minutes."]}}